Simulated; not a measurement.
{"series": "CH3C(O)CHC(CH2)O* → CH3C(O)CHCCH2* + O* on IrSi(011)", "what_changes": "the layer that covers the face", "about": "These values are gathered from the members' own records, and the series may have further members that aren't given here. A pair of members is compared in the methods that have both. The methods disagree on it if two put it in opposite orders, each by more than any stated margin, and it's otherwise too close to tell if one is within that margin. Signs are counted likewise. A percentage is null where the mean size is within the margin. Agreement between methods doesn't show that they're right.", "quantities": [{"quantity": "the top above the reactants, in eV", "methods_and_checks": ["Plane-wave PAW DFT. rev-vdW-DF2 made the structures and vibrations, from starts that learned potentials proposed, and r²SCAN+rVV10, optB88-vdW and RPBE are single points on those structures. optB88-vdW is close kin to rev-vdW-DF2, so their agreement shows little. RPBE has no dispersion, so it binds large fragments too weakly, to the slab and to each other. A star marks what is adsorbed. Energies are electronic, with no zero-point energy unless they say so. PET-MAD ran with D3 dispersion. A covered cell keeps its whole layer, and no barrier to getting through that is counted. Against 15 barriers of small molecules on Ru, Rh, Ir and NiAl, derived from measurements (three are those of functionals that match molecular beams, one of them RPBE), the mean absolute error was 0.41 eV (46% of the mean size) in rev-vdW-DF2, 0.50 (55%) in r²SCAN+rVV10, 0.35 (39%) in optB88-vdW and 0.16 (18%) in RPBE. On average rev-vdW-DF2 put the 7 from the gas 0.56 eV (77%) too low, the 5 splittings on the surface 0.29 eV (31%) too low and the 3 recombinations 0.28 eV (22%) too high. In rev-vdW-DF2, 29 differences between them of over 0.2 eV (0.87 on average) were 58% off, and 86% had the right sign. So rev-vdW-DF2 missed our pass mark (0.2 eV and 25%, with differences under 50% off and 85% right in sign). RPBE met it. Trends between faces are barely tested. No measured case had a halogen, a precursor or a large ligand, or was on Mo or a silicide. That check is of clean faces. Among spectators only two values were checked, water's binding among O on Ru and CO's barrier to burning among O on Rh (with 0.44 of a layer, against the measured 0.5), and the mean absolute error was 0.18 eV (20% of the mean size) in rev-vdW-DF2, 0.33 (37%) in r²SCAN+rVV10, 0.18 (21%) in optB88-vdW and 0.27 (30%) in RPBE. These are too few for a pass."], "members": [{"member": "none", "rev-vdW-DF2": 1.42, "r²SCAN+rVV10": 1.6, "optB88-vdW": 1.22, "RPBE": 1.16}, {"member": "OH*, 4 in the cell, or 2.5 a nm²", "rev-vdW-DF2": 1.27, "r²SCAN+rVV10": 1.42, "optB88-vdW": 1.1, "RPBE": 1.06}, {"member": "Si*, 24 in the cell, or 15.3 a nm²", "note": "Its own record lists doubts.", "rev-vdW-DF2": 1.11, "r²SCAN+rVV10": 1.13, "optB88-vdW": 1.08, "RPBE": 1.27}], "agreement": {"margin": 0.05, "all methods but RPBE": {"on_each_member's_sign": {"agree": 3, "disagree": 0}, "on_each_pair's_order": {"agree": 2, "disagree": 0, "too_close_to_tell": 1}}, "all methods": {"on_each_member's_sign": {"agree": 3, "disagree": 0}, "on_each_pair's_order": {"agree": 1, "disagree": 2}}, "r²SCAN+rVV10 against rev-vdW-DF2": {"on_each_member's_sign": {"agree": 3, "disagree": 0}, "on_each_pair's_order": {"agree": 3, "disagree": 0}, "mean_difference": 0.117, "mean_absolute_difference_as_percent_of_the_mean_size": 9.2, "mean_absolute_difference_in_changes_between_members_as_percent_of_their_mean_size": 51.6}, "optB88-vdW against rev-vdW-DF2": {"on_each_member's_sign": {"agree": 3, "disagree": 0}, "on_each_pair's_order": {"agree": 2, "disagree": 0, "too_close_to_tell": 1}, "mean_difference": -0.133, "mean_absolute_difference_as_percent_of_the_mean_size": 10.5, "mean_absolute_difference_in_changes_between_members_as_percent_of_their_mean_size": 54.8}, "RPBE against rev-vdW-DF2": {"on_each_member's_sign": {"agree": 3, "disagree": 0}, "on_each_pair's_order": {"agree": 1, "disagree": 2}, "mean_difference": -0.103, "mean_absolute_difference_as_percent_of_the_mean_size": 16.6, "mean_absolute_difference_in_changes_between_members_as_percent_of_their_mean_size": 135.5}}}]}